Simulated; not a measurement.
{"formula": "ScPdAg2", "space_group": "F-43m", "property": "orbital make-up of the electronic states", "method": {"name": "r²SCAN, with Löwdin's projections of the states", "program": "our DFT code", "known_error": "In our tests on 61 crystals, our DFT code and VASP agreed within 0.05 eV on a centre and 1 point on a share nine times in ten, but another choice of orbitals often changes a share by 10 to 60% of itself, and typically moves a centre by 0.1 eV, or by 0.3 for an early metal's d and 0.7 for a metal's p."}, "notes": ["Our DFT code projects the states on free atoms' orbitals, made orthogonal by Löwdin's method, and our own script averages over energy, so counts and shares are approximate.", "A shell's centre is the mean energy of the middle 80% of its filled states, over all its element's atoms, and its marks are the means around their 10% and 90% points. Its count includes its share of the bonds, so a formally empty shell has one too.", "Energies are from the Fermi level, and states are counted down to −12 eV, or −17 for Sc 3d. A shell may have gaps between its marks, so its centre is a mean and needn't be a level. Weight in a distant band can pull a mark far out, and the centre too.", "Densities of states are of both spins, and are converged to about 5%, except beside narrow peaks and in dips. Those at the Fermi level are averaged over about 0.1 eV, so beside a steep edge they take in its tail.", "The d shell of Sc is wide enough to take in part of the neighbours' states, so its weight in the filled states and at the Fermi level can be too high."], "caution": "Some of these results are doubtful; see the notes after them.", "values": {"filled_shells": {"Sc 3d": {"electrons_per_atom": 1.7, "centre_eV": -2.4, "lower_mark_eV": -5.7, "upper_mark_eV": -0.2}, "Pd 4d": {"electrons_per_atom": 9.4, "centre_eV": -2.96, "lower_mark_eV": -4.7, "upper_mark_eV": -2.1}, "Ag 4d": {"electrons_per_atom": 9.8, "centre_eV": -5.14, "lower_mark_eV": -6.0, "upper_mark_eV": -3.6}}, "states_at_the_fermi_level_per_eV_per_atom": 0.49, "mean_states_per_eV_per_atom_in_ranges_from_the_fermi_level": {"−1.5 to 0 eV": 0.38, "−0.3 to 0 eV": 0.46, "0 to 0.3 eV": 0.59, "0 to 1.5 eV": 0.57}, "shares_at_the_fermi_level_percent": {"Sc 3d": 46, "Pd 4d": 8, "Ag 4d": 4, "the rest": 41}, "states_at_the_fermi_level_per_eV_per_atom_of_its_element": {"Sc 3d": 0.9, "Pd 4d": 0.17, "Ag 4d": 0.043}}, "structure": {"cell": {"a": 6.538}, "sites": [["Sc", "4a", 0, 0, 0], ["Pd", "4c", 0.25, 0.25, 0.25], ["Ag", "4b", 0.5, 0.5, 0.5], ["Ag", "4d", 0.75, 0.75, 0.75]], "relaxed_in": "r²SCAN", "starting_structure": "a calculated one from the Open Quantum Materials Database"}, "ground_state": {"method": "r²SCAN", "program": "our DFT code", "energy_above_hull_meV_per_atom": 80, "magnetic_order": "none"}, "notes_on_the_results": {"notes": ["Within 1.5 eV of the Fermi level the density of states, per eV and atom and averaged over about 0.1 eV, is highest (0.74) at +0.75 eV. It stays above half of that from −0.93 to +1.28 eV. Within 1.5 eV of the Fermi level it is lowest (0.29) at +1.45 eV.", "The rest of the states lies in shells that aren't named, such as most elements' outer s, or in no orbital, as between the atoms. At the Fermi level it is so large that the named shells are a poor description. Most metals' empty p shells aren't projected on, so their neighbours' counts and shares take in part of that weight."]}, "run_times": {"this_property": ["Our DFT code, r²SCAN single point with density of states (4 atoms, 10×10×10 k-mesh, 17×17×17 k-mesh for the density of states): 19 s on 4 vCPUs (Intel Xeon)."]}}